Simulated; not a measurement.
{"subject": "A step of wet etching: the Si–Si bond of Si(SiH₃)F₂–SiH₃, attacked in water by F⁻, with 6 further water molecules", "context": "The cluster is a free molecule that stands for one site of silicon, with no lattice to hold it. The etchant is met in ammonium fluoride and buffered HF. Clusters and etchants are crossed systematically, so this needn't be a workable etch, and one step's rate isn't a film's etch rate.", "cluster_smiles": "F[Si:1](F)([SiH3])[SiH3:2]", "etchant_smiles": "[F-:3]", "numbered_atoms": "1 is the centre, 2 leaves it, and 3 or an atom like it attacks. Protons on N, O, S and halogens are free to move, so the names are of the starting forms.", "total_charge": -1, "method": {"search": "A learned potential (OrbMol-v2), with a correction for the solvent that we fitted to DFT, searched at random for the complexes, intermediates and saddles, with protons passing directly or by way of the other molecules. It kept only paths on which the named etchant breaks the named bond, though a water may bind the centre too, and which leave the cluster's other bonds whole. So an attack by another of the molecules, on another bond or on a capping group may be faster. Most of that search ran on a quicker network that we taught to copy the potential, which then refined the lowest. All structures are closed shells, so no path by way of radicals, or of the solid's own electrons and holes, was searched.", "structures_and_vibrations": "B3LYP-D4 in PySCF, in a C-PCM continuum of water with SMD's radii (but at least 2 Å for metals), then converged the lowest candidates, followed each saddle downhill to both its ends by relaxations in short steps, and gave the vibrations, by differences of its forces. Its basis is def2-SVP on H to F, and def2-TZVP on heavier atoms without the main groups' f functions, with diffuse functions on N, chalcogens and halogens. Every structure, vibration and energy here is from DFT or beyond. ", "energies": "Final energies are single points by PySCF, in the def2-TZVPD basis with density fitting, in SMD's continuum of water at 25 °C, with SMD18's radii for Br and I and at least 2 Å for each metal. Elements past Kr have def2's scalar-relativistic core potentials, and there is no other relativity, no spin–orbit coupling and no counterpoise correction. The second continuum is C-PCM, with 1.2 times the van der Waals radii (1.32 Å for H, and at least 2.4 Å for metals) and no surface tensions. The values in a vacuum are on the same structures. There most ions with two or more negative charges don't bind their last electrons, which only the basis holds in. CCSD(T) is a composite estimate of its basis limit in a vacuum, with ωB97M-V's solvation energy added: Hartree–Fock in quadruple zeta, MP2's correlation extrapolated from triple and quadruple zeta (both by PySCF), and Psi4's DLPNO-CCSD(T) less its local MP2 in triple zeta, with its normal cut-offs, but for a tight one on pairs and looser ones on triples. The bases are jun-cc-pV(n+d)Z for H, B to F and Al to Cl, cc-pwCVnZ for the d block, and aug-cc-pwCVnZ less its highest diffuse shell for the heavier p block, with core potentials from Cu on. The d block's outer cores and the heavier p block's d shells are correlated, and other cores are frozen. On 14 small reactions of ours, the local approximation was 0.014 eV (0.6% of their mean size) from canonical CCSD(T) on average, and at most 0.04 eV (3%), and bound every complex a little too weakly. ωB97M-V was repeated in def2-QZVPPD, as a check of the basis. Psi4 repeated ωB97M-V as a second code, with PCMSolver's IEF-PCM on the same spheres, in the median of five tilings. It began from PySCF's orbitals in a small basis, and took from PySCF SMD's surface tensions and any core potentials' integrals.", "charges_and_bond_orders": "Charges, Wiberg's bond orders (both in intrinsic atomic orbitals) and frontier levels are ωB97M-V's in SMD. Atoms are numbered by their lines in that point's own structure, and angles are in degrees.", "free_energies": "A free energy adds to each method's energy the zero-point and thermal terms of a rigid rotor and harmonic oscillator, with Grimme's free-rotor entropy for soft modes, at 1 mol/L. Each state is the lowest arrangement that was found for it, with no symmetry number or entropy of conformers, so values are for one bond. Changes of conformer and of hydrogen bonds, the moves of protons away from an intermediate's centre or within the reactants' and products' complexes, and a metal's uptake of water are all taken to be fast.", "barriers_and_rates": "The barrier is the largest rise in free energy along the path, from the separate reactants, their complex, or any intermediate that is reached before that rise's top. B3LYP-D4, with estimated thermal terms, judges which minima off the path are so reached. But where such a minimum seemed deep enough to raise the barrier, and its way in lay within about 30 kJ/mol of that top, ωB97M-V at 25 °C settles it for all methods. Every method's barrier is along the path that is lowest by ωB97M-V, which needn't be its own lowest. Rates are Eyring's, with no tunnelling or recrossing. The continuum is that of pure water at 25 °C at every temperature, which is a rough stand-in for a hot or concentrated bath, and its own entropy is counted in the energy. Bringing molecules together costs a gas's entropy here, so a barrier from the separate reactants probably grows too fast with temperature, by roughly 15 kJ/mol in 100 K, and these rates give no reliable activation energy."}, "known_errors": "These calculations missed their check against measurements, in every method. On 31 measured rates of molecules in water, ωB97M-V's barriers are 13 kJ/mol (17%) off on average, which is over a hundredfold in rate. It orders 49 of 53 clearly different pairs of molecules' rates rightly, but its differences are about as far off as the measured ones are large. Against 19 etch rates of Si, Ge and their compounds, each taken as one site's barrier, it's 27 kJ/mol (30%) off, and orders only 16 of 21 clear pairs rightly, so it doesn't predict selectivities. Its 22 activation energies are 30 kJ/mol (51%) too low on average. No molecule tested an oxidation, fluoride's attack on Si, or any bond of Si or Ge but Si–O, and nothing tested HfO₂, ZrO₂, a low-k film or any III–V compound but AlN. For Si–Si and Si–H bonds, ωB97M-V's barriers are 4 kJ/mol (5%) off on average against five etch rates of silicon, in baths with no oxidant. In our own tests, three new searches in place of the one, with an earlier and less thorough way of following them up, moved 102 barriers by 4 kJ/mol (6%) on average, 13 of them by over 10, and by at most 26. Converging and vibrating the structures again in a triple-zeta basis on every atom moved 21 smaller cases' barriers by 1.2 kJ/mol (1.4%) on average, and by at most 4. The forces leave out the grid's response. Adding it, on a finer grid, moved 34 structures' free energies by 0.3 kJ/mol on average (0.4% of a typical barrier), and by at most 3.", "separate_reactants": {"about": "The zero of every level is the cluster alone at 1 mol/L, and the etchant together with its waters at 1 mol/L, each in the continuum. The etchant's waters are arranged as in a further search, for forms with fewer hydrogen bonds, whose softer vibrations lower the free energy. ", "cluster": {"centre": "Si2", "centre's_charge": 1.17, "centre's_neighbours": [{"atoms": "Si2–Si5", "group": "SiH₃, which leaves", "length_ang": 2.356, "bond_order": 0.94, "charge": 0.35}, {"atoms": "Si2–F1", "group": "F", "length_ang": 1.63, "bond_order": 0.62, "charge": -0.58, "hydrogen_bonds_accepted": 0, "angle_from_the_leaving_atom": 108}, {"atoms": "Si2–F3", "group": "F", "length_ang": 1.63, "bond_order": 0.62, "charge": -0.58, "hydrogen_bonds_accepted": 0, "angle_from_the_leaving_atom": 108}, {"atoms": "Si2–Si4", "group": "SiH₃", "length_ang": 2.356, "bond_order": 0.94, "charge": 0.35, "angle_from_the_leaving_atom": 120}], "highest_filled_eV": -9.652, "lowest_empty_eV": 0.825}, "etchant_with_its_waters": {"molecules": "F⁻ + 6 H₂O", "highest_filled_eV": -11.14, "imaginary_modes_counted_as_real_per_cm": ["4i"]}}, "mechanism": "associative: the centre takes a new group, and the bond breaks afterwards", "lowest_path_found": [{"point": "the reactants' complex", "molecules": "Si₃H₆F₂ + F⁻ + 6 H₂O", "free_energy_at_25_C_kJ_per_mol": {"ωB97M-V": 25.8, "PBE0-D3(BJ)": 33.3, "r²SCAN-D4": 28.8, "LC-ωPBE-D3(BJ)": 31.3, "ωB97M-V in C-PCM": 20.5}, "energy_without_thermal_terms_by_ωB97M-V_kJ_per_mol": -50.6, "centre": "Si2", "centre's_charge": 1.15, "centre's_neighbours": [{"atoms": "Si2–Si5", "group": "SiH₃, which leaves", "length_ang": 2.342, "bond_order": 0.94, "charge": 0.35}, {"atoms": "Si2–F1", "group": "F", "length_ang": 1.645, "bond_order": 0.59, "charge": -0.6, "hydrogen_bonds_accepted": 0, "angle_from_the_leaving_atom": 108}, {"atoms": "Si2–F3", "group": "F", "length_ang": 1.656, "bond_order": 0.57, "charge": -0.61, "hydrogen_bonds_accepted": 0, "angle_from_the_leaving_atom": 104}, {"atoms": "Si2–Si4", "group": "SiH₃", "length_ang": 2.342, "bond_order": 0.94, "charge": 0.36, "angle_from_the_leaving_atom": 129}]}, {"point": "saddle 1", "what": "Between the two ends of its descents, Si2–F6 forms and Si2–O7 forms.", "unstable_mode_per_cm": "114i", "that_mode_mostly_changes": ["Si2–F6"], "free_energy_at_25_C_kJ_per_mol": {"ωB97M-V": 59.9, "PBE0-D3(BJ)": 67.9, "r²SCAN-D4": 57.8, "LC-ωPBE-D3(BJ)": 68.2, "ωB97M-V in C-PCM": 59.6}, "energy_without_thermal_terms_by_ωB97M-V_kJ_per_mol": -22.9, "centre": "Si2", "centre's_charge": 1.19, "centre's_neighbours": [{"atoms": "Si2–Si5", "group": "SiH₃, which leaves", "length_ang": 2.367, "bond_order": 0.89, "charge": 0.28}, {"atoms": "Si2–F1", "group": "F", "length_ang": 1.691, "bond_order": 0.52, "charge": -0.63, "hydrogen_bonds_accepted": 0, "angle_from_the_leaving_atom": 101}, {"atoms": "Si2–F3", "group": "F", "length_ang": 1.662, "bond_order": 0.56, "charge": -0.6, "hydrogen_bonds_accepted": 0, "angle_from_the_leaving_atom": 100}, {"atoms": "Si2–Si4", "group": "SiH₃", "length_ang": 2.355, "bond_order": 0.91, "charge": 0.32, "angle_from_the_leaving_atom": 108}, {"atoms": "Si2–F6", "group": "F", "length_ang": 2.374, "bond_order": 0.14, "charge": -0.63, "hydrogen_bonds_accepted": 3, "angle_from_the_leaving_atom": 171}, {"atoms": "Si2–O7", "group": "OH₂", "length_ang": 2.095, "bond_order": 0.31, "charge": -0.71, "hydrogen_bonds_accepted": 0, "angle_from_the_leaving_atom": 87}]}, {"point": "intermediate 1", "what": "an adduct", "molecules": "Si₃H₈OF₃⁻ + 5 H₂O", "free_energy_at_25_C_kJ_per_mol": {"ωB97M-V": 24.6, "PBE0-D3(BJ)": 32.5, "r²SCAN-D4": 22.2, "LC-ωPBE-D3(BJ)": 39.5, "ωB97M-V in C-PCM": 13.1}, "energy_without_thermal_terms_by_ωB97M-V_kJ_per_mol": -64.2, "centre": "Si2", "centre's_charge": 1.31, "centre's_neighbours": [{"atoms": "Si2–Si5", "group": "SiH₃, which leaves", "length_ang": 2.411, "bond_order": 0.81, "charge": 0.2}, {"atoms": "Si2–F1", "group": "F", "length_ang": 1.756, "bond_order": 0.44, "charge": -0.62, "hydrogen_bonds_accepted": 1, "angle_from_the_leaving_atom": 89}, {"atoms": "Si2–F3", "group": "F", "length_ang": 1.724, "bond_order": 0.47, "charge": -0.66, "hydrogen_bonds_accepted": 0, "angle_from_the_leaving_atom": 94}, {"atoms": "Si2–Si4", "group": "SiH₃", "length_ang": 2.403, "bond_order": 0.82, "charge": 0.21, "angle_from_the_leaving_atom": 95}, {"atoms": "Si2–F6", "group": "F", "length_ang": 1.751, "bond_order": 0.45, "charge": -0.61, "hydrogen_bonds_accepted": 1, "angle_from_the_leaving_atom": 172}, {"atoms": "Si2–O7", "group": "OH₂", "length_ang": 1.959, "bond_order": 0.36, "charge": -0.71, "hydrogen_bonds_accepted": 0, "angle_from_the_leaving_atom": 87}]}, {"point": "saddle 2", "what": "Between the two ends of its descents, Si2–Si5 breaks.", "unstable_mode_per_cm": "59i", "that_mode_mostly_changes": ["Si2–Si5"], "free_energy_at_25_C_kJ_per_mol": {"ωB97M-V": 62.4, "PBE0-D3(BJ)": 69.1, "r²SCAN-D4": 60.1, "LC-ωPBE-D3(BJ)": 88.2, "ωB97M-V in C-PCM": 56.1}, "energy_without_thermal_terms_by_ωB97M-V_kJ_per_mol": -24.5, "centre": "Si2", "centre's_charge": 1.59, "centre's_neighbours": [{"atoms": "Si2–Si5", "group": "SiH₃, which leaves", "length_ang": 3.488, "bond_order": 0.13, "charge": -0.24}, {"atoms": "Si2–F1", "group": "F", "length_ang": 1.653, "bond_order": 0.57, "charge": -0.61, "hydrogen_bonds_accepted": 0, "angle_from_the_leaving_atom": 179}, {"atoms": "Si2–F3", "group": "F", "length_ang": 1.726, "bond_order": 0.47, "charge": -0.62, "hydrogen_bonds_accepted": 1, "angle_from_the_leaving_atom": 87}, {"atoms": "Si2–Si4", "group": "SiH₃", "length_ang": 2.33, "bond_order": 0.91, "charge": 0.29, "angle_from_the_leaving_atom": 69}, {"atoms": "Si2–F6", "group": "F", "length_ang": 1.723, "bond_order": 0.47, "charge": -0.62, "hydrogen_bonds_accepted": 1, "angle_from_the_leaving_atom": 89}, {"atoms": "Si2–O8", "group": "OH₂", "length_ang": 1.755, "bond_order": 0.55, "charge": -0.71, "hydrogen_bonds_accepted": 0, "angle_from_the_leaving_atom": 78}]}, {"point": "intermediate 2", "what": "an intermediate with the bond broken and a new group on the centre", "molecules": "Si₂H₅OF₃ + SiH₃⁻ + 5 H₂O", "free_energy_at_25_C_kJ_per_mol": {"ωB97M-V": 45.0, "PBE0-D3(BJ)": 47.9, "r²SCAN-D4": 37.5, "LC-ωPBE-D3(BJ)": 69.0, "ωB97M-V in C-PCM": 41.2}, "energy_without_thermal_terms_by_ωB97M-V_kJ_per_mol": -37.7, "centre": "Si2", "centre's_charge": 1.64, "centre's_neighbours": [{"atoms": "Si2–Si5", "group": "SiH₃, which leaves", "length_ang": 4.597, "bond_order": 0, "charge": -0.26}, {"atoms": "Si2–F1", "group": "F", "length_ang": 1.64, "bond_order": 0.6, "charge": -0.6, "hydrogen_bonds_accepted": 0, "angle_from_the_leaving_atom": 177}, {"atoms": "Si2–F3", "group": "F", "length_ang": 1.728, "bond_order": 0.47, "charge": -0.63, "hydrogen_bonds_accepted": 1, "angle_from_the_leaving_atom": 92}, {"atoms": "Si2–Si4", "group": "SiH₃", "length_ang": 2.346, "bond_order": 0.9, "charge": 0.28, "angle_from_the_leaving_atom": 63}, {"atoms": "Si2–F6", "group": "F", "length_ang": 1.717, "bond_order": 0.48, "charge": -0.63, "hydrogen_bonds_accepted": 1, "angle_from_the_leaving_atom": 86}, {"atoms": "Si2–O8", "group": "OH₂", "length_ang": 1.72, "bond_order": 0.59, "charge": -0.74, "hydrogen_bonds_accepted": 0, "angle_from_the_leaving_atom": 67}]}, {"point": "saddle 3", "what": "Between the two ends of its descents, H22 moves from O8 to O7.", "unstable_mode_per_cm": "513i", "that_mode_mostly_changes": ["O7–H22", "O8–H22"], "free_energy_at_25_C_kJ_per_mol": {"ωB97M-V": 46.7, "PBE0-D3(BJ)": 47.7, "r²SCAN-D4": 37.8, "LC-ωPBE-D3(BJ)": 67.5, "ωB97M-V in C-PCM": 35.8}, "energy_without_thermal_terms_by_ωB97M-V_kJ_per_mol": -26.7, "centre": "Si2", "centre's_charge": 1.66, "centre's_neighbours": [{"atoms": "Si2–Si5", "group": "SiH₃, which leaves", "length_ang": 4.709, "bond_order": 0, "charge": -0.28}, {"atoms": "Si2–F1", "group": "F", "length_ang": 1.722, "bond_order": 0.48, "charge": -0.66, "hydrogen_bonds_accepted": 0, "angle_from_the_leaving_atom": 105}, {"atoms": "Si2–F3", "group": "F", "length_ang": 1.708, "bond_order": 0.49, "charge": -0.66, "hydrogen_bonds_accepted": 0, "angle_from_the_leaving_atom": 74}, {"atoms": "Si2–Si4", "group": "SiH₃", "length_ang": 2.346, "bond_order": 0.89, "charge": 0.27, "angle_from_the_leaving_atom": 74}, {"atoms": "Si2–F6", "group": "F", "length_ang": 1.648, "bond_order": 0.59, "charge": -0.61, "hydrogen_bonds_accepted": 0, "angle_from_the_leaving_atom": 160}, {"atoms": "Si2–O8", "group": "OH₂", "length_ang": 1.707, "bond_order": 0.61, "charge": -0.78, "hydrogen_bonds_accepted": 0, "angle_from_the_leaving_atom": 55}], "other_changing_bonds": [{"atoms": "O7–H22", "length_ang": 1.226, "bond_order": 0.4}, {"atoms": "O8–H22", "length_ang": 1.186, "bond_order": 0.43}]}, {"point": "intermediate 3", "what": "an intermediate with the bond broken and a new group on the centre", "molecules": "Si₂H₄OF₃⁻ + SiH₃⁻ + H₃O⁺ + 4 H₂O", "free_energy_at_25_C_kJ_per_mol": {"ωB97M-V": 39.9, "PBE0-D3(BJ)": 40.0, "r²SCAN-D4": 31.8, "LC-ωPBE-D3(BJ)": 62.1, "ωB97M-V in C-PCM": 36.3}, "energy_without_thermal_terms_by_ωB97M-V_kJ_per_mol": -43.4, "centre": "Si2", "centre's_charge": 1.65, "centre's_neighbours": [{"atoms": "Si2–Si5", "group": "SiH₃, which leaves", "length_ang": 5.282, "bond_order": 0, "charge": -0.26}, {"atoms": "Si2–F1", "group": "F", "length_ang": 1.65, "bond_order": 0.59, "charge": -0.61, "hydrogen_bonds_accepted": 0, "angle_from_the_leaving_atom": 169}, {"atoms": "Si2–F3", "group": "F", "length_ang": 1.716, "bond_order": 0.48, "charge": -0.66, "hydrogen_bonds_accepted": 0, "angle_from_the_leaving_atom": 101}, {"atoms": "Si2–Si4", "group": "SiH₃", "length_ang": 2.35, "bond_order": 0.88, "charge": 0.26, "angle_from_the_leaving_atom": 59}, {"atoms": "Si2–F6", "group": "F", "length_ang": 1.756, "bond_order": 0.45, "charge": -0.64, "hydrogen_bonds_accepted": 1, "angle_from_the_leaving_atom": 81}, {"atoms": "Si2–O8", "group": "OH", "length_ang": 1.679, "bond_order": 0.68, "charge": -0.86, "hydrogen_bonds_accepted": 1, "angle_from_the_leaving_atom": 68}], "imaginary_modes_counted_as_real_per_cm": ["24i"]}, {"point": "saddle 4", "what": "Between the two ends of its descents, H19 moves from O7 to O12 and H30 moves from O12 to Si5.", "unstable_mode_per_cm": "1015i", "that_mode_mostly_changes": ["O12–H19", "O7–H19", "Si5–H30", "O12–H30"], "free_energy_at_25_C_kJ_per_mol": {"ωB97M-V": 40.6, "PBE0-D3(BJ)": 39.1, "r²SCAN-D4": 23.7, "LC-ωPBE-D3(BJ)": 59.3, "ωB97M-V in C-PCM": 34.3}, "energy_without_thermal_terms_by_ωB97M-V_kJ_per_mol": -27.7, "centre": "Si2", "centre's_charge": 1.64, "centre's_neighbours": [{"atoms": "Si2–Si5", "group": "SiH₃, which leaves", "length_ang": 5.018, "bond_order": 0, "charge": -0.13}, {"atoms": "Si2–F1", "group": "F", "length_ang": 1.714, "bond_order": 0.5, "charge": -0.65, "hydrogen_bonds_accepted": 0, "angle_from_the_leaving_atom": 106}, {"atoms": "Si2–F3", "group": "F", "length_ang": 1.646, "bond_order": 0.59, "charge": -0.6, "hydrogen_bonds_accepted": 0, "angle_from_the_leaving_atom": 72}, {"atoms": "Si2–Si4", "group": "SiH₃", "length_ang": 2.345, "bond_order": 0.89, "charge": 0.28, "angle_from_the_leaving_atom": 156}, {"atoms": "Si2–F6", "group": "F", "length_ang": 1.77, "bond_order": 0.42, "charge": -0.61, "hydrogen_bonds_accepted": 2, "angle_from_the_leaving_atom": 74}, {"atoms": "Si2–O8", "group": "OH", "length_ang": 1.683, "bond_order": 0.68, "charge": -0.86, "hydrogen_bonds_accepted": 1, "angle_from_the_leaving_atom": 44}], "other_changing_bonds": [{"atoms": "Si5–H30", "length_ang": 1.988, "bond_order": 0.41}, {"atoms": "O7–H19", "length_ang": 1.197, "bond_order": 0.43}, {"atoms": "O12–H19", "length_ang": 1.225, "bond_order": 0.41}, {"atoms": "O12–H30", "length_ang": 1.127, "bond_order": 0.51}]}, {"point": "the products' complex", "molecules": "Si₂H₄OF₃⁻ + SiH₄ + 5 H₂O", "free_energy_at_25_C_kJ_per_mol": {"ωB97M-V": -121.3, "PBE0-D3(BJ)": -97.6, "r²SCAN-D4": -113.4, "LC-ωPBE-D3(BJ)": -105.2, "ωB97M-V in C-PCM": -131.5}, "energy_without_thermal_terms_by_ωB97M-V_kJ_per_mol": -194.3, "centre": "Si2", "centre's_charge": 1.64, "centre's_neighbours": [{"atoms": "Si2–Si5", "group": "SiH₄, which leaves", "length_ang": 4.173, "bond_order": 0, "charge": 0.57}, {"atoms": "Si2–F1", "group": "F", "length_ang": 1.653, "bond_order": 0.58, "charge": -0.61, "hydrogen_bonds_accepted": 0}, {"atoms": "Si2–F3", "group": "F", "length_ang": 1.731, "bond_order": 0.48, "charge": -0.66, "hydrogen_bonds_accepted": 0}, {"atoms": "Si2–Si4", "group": "SiH₃", "length_ang": 2.351, "bond_order": 0.88, "charge": 0.25}, {"atoms": "Si2–F6", "group": "F", "length_ang": 1.753, "bond_order": 0.44, "charge": -0.63, "hydrogen_bonds_accepted": 1}, {"atoms": "Si2–O8", "group": "OH", "length_ang": 1.663, "bond_order": 0.72, "charge": -0.89, "hydrogen_bonds_accepted": 1}]}], "barrier": {"at_25_C_kJ_per_mol": {"ωB97M-V": 62.4, "PBE0-D3(BJ)": 69.1, "r²SCAN-D4": 60.1, "LC-ωPBE-D3(BJ)": 88.2, "ωB97M-V in C-PCM": 66.6}, "range_over_the_methods_kJ_per_mol": 28.1, "that_range_as_percent_of_ωB97M-V's_barrier": 45, "by_ωB97M-V_it_runs": "from the separate reactants to saddle 2", "its_parts_by_ωB97M-V_kJ_per_mol": {"energy_in_a_vacuum": -92.6, "the_continuum": 68.2, "zero_point_energy": 13.2, "thermal_enthalpy": -11.1, "minus_T_times_entropy": 84.7}, "the_same_rise_by_the_structures'_B3LYP-D4_kJ_per_mol": 95.5, "the_same_rise_in_repeats_kJ_per_mol": {"ωB97M-V/def2-QZVPPD": 63.0, "ωB97M-V by Psi4": 62.3}}, "rates": [{"celsius": 25, "barrier_by_ωB97M-V_kJ_per_mol": 62.4, "log10_of_the_rate_per_second_with_1_mol_per_L_of_etchant": {"ωB97M-V": 1.9, "PBE0-D3(BJ)": 0.7, "r²SCAN-D4": 2.3, "LC-ωPBE-D3(BJ)": -2.7, "ωB97M-V in C-PCM": 1.1}, "log10_of_the_dilute_rate_constant_from_the_separate_reactants_by_ωB97M-V_L_per_mol_s": 1.9}, {"celsius": 80, "barrier_by_ωB97M-V_kJ_per_mol": 76.8, "log10_of_the_rate_per_second_with_1_mol_per_L_of_etchant": {"ωB97M-V": 1.5, "PBE0-D3(BJ)": 0.5, "r²SCAN-D4": 1.9, "LC-ωPBE-D3(BJ)": -2.3, "ωB97M-V in C-PCM": 2.1}}], "another_path": {"mechanism": "associative: the centre takes a new group, and the bond breaks afterwards", "points": ["the reactants' complex", "saddle 1", "intermediate 1", {"point": "saddle 5", "what": "Between the two ends of its descents, Si2–Si5 breaks and H22 moves from O8 to O7.", "unstable_mode_per_cm": "110i", "that_mode_mostly_changes": ["Si2–Si5"], "free_energy_at_25_C_kJ_per_mol": {"ωB97M-V": 64.0, "PBE0-D3(BJ)": 69.4, "r²SCAN-D4": 59.7, "LC-ωPBE-D3(BJ)": 87.3, "ωB97M-V in C-PCM": 58.4}, "energy_without_thermal_terms_by_ωB97M-V_kJ_per_mol": -21.8, "centre": "Si2", "centre's_charge": 1.57, "centre's_neighbours": [{"atoms": "Si2–Si5", "group": "SiH₃, which leaves", "length_ang": 3.268, "bond_order": 0.2, "charge": -0.23}, {"atoms": "Si2–F1", "group": "F", "length_ang": 1.661, "bond_order": 0.55, "charge": -0.62, "hydrogen_bonds_accepted": 0, "angle_from_the_leaving_atom": 175}, {"atoms": "Si2–F3", "group": "F", "length_ang": 1.695, "bond_order": 0.5, "charge": -0.64, "hydrogen_bonds_accepted": 0, "angle_from_the_leaving_atom": 92}, {"atoms": "Si2–Si4", "group": "SiH₃", "length_ang": 2.336, "bond_order": 0.9, "charge": 0.28, "angle_from_the_leaving_atom": 73}, {"atoms": "Si2–F6", "group": "F", "length_ang": 1.726, "bond_order": 0.47, "charge": -0.62, "hydrogen_bonds_accepted": 1, "angle_from_the_leaving_atom": 83}, {"atoms": "Si2–O8", "group": "OH₂", "length_ang": 1.784, "bond_order": 0.52, "charge": -0.7, "hydrogen_bonds_accepted": 0, "angle_from_the_leaving_atom": 81}], "other_changing_bonds": [{"atoms": "O7–H22", "length_ang": 1.516, "bond_order": 0.2}, {"atoms": "O8–H22", "length_ang": 1.036, "bond_order": 0.62}]}, "intermediate 3", "saddle 4", "the products' complex"], "barrier_at_25_C_kJ_per_mol": {"ωB97M-V": 64.0, "PBE0-D3(BJ)": 69.4, "r²SCAN-D4": 59.7, "LC-ωPBE-D3(BJ)": 87.3, "ωB97M-V in C-PCM": 66.6}}, "other_minima": [{"point": "intermediate 4", "what": "an adduct", "molecules": "Si₃H₆F₃⁻ + 6 H₂O", "free_energy_at_25_C_kJ_per_mol": {"ωB97M-V": 1.6, "PBE0-D3(BJ)": 5.7, "r²SCAN-D4": 0.6, "LC-ωPBE-D3(BJ)": 11.4, "ωB97M-V in C-PCM": -7.1}, "energy_without_thermal_terms_by_ωB97M-V_kJ_per_mol": -82.7, "centre": "Si2", "centre's_charge": 1.2, "centre's_neighbours": [{"atoms": "Si2–Si5", "group": "SiH₃, which leaves", "length_ang": 2.354, "bond_order": 0.92, "charge": 0.31}, {"atoms": "Si2–F1", "group": "F", "length_ang": 1.836, "bond_order": 0.38, "charge": -0.62, "hydrogen_bonds_accepted": 2, "angle_from_the_leaving_atom": 87}, {"atoms": "Si2–F3", "group": "F", "length_ang": 1.668, "bond_order": 0.57, "charge": -0.58, "hydrogen_bonds_accepted": 1, "angle_from_the_leaving_atom": 116}, {"atoms": "Si2–Si4", "group": "SiH₃", "length_ang": 2.353, "bond_order": 0.92, "charge": 0.32, "angle_from_the_leaving_atom": 126}, {"atoms": "Si2–F6", "group": "F", "length_ang": 1.724, "bond_order": 0.48, "charge": -0.66, "hydrogen_bonds_accepted": 0, "angle_from_the_leaving_atom": 94}]}, {"point": "intermediate 5", "what": "an adduct", "molecules": "Si₃H₇OF₂⁻ + HF + 5 H₂O", "free_energy_at_25_C_kJ_per_mol": {"ωB97M-V": 19.9, "PBE0-D3(BJ)": 17.2, "r²SCAN-D4": 13.8, "LC-ωPBE-D3(BJ)": 21.3, "ωB97M-V in C-PCM": 9.0}, "energy_without_thermal_terms_by_ωB97M-V_kJ_per_mol": -62.3, "centre": "Si2", "centre's_charge": 1.17, "centre's_neighbours": [{"atoms": "Si2–Si5", "group": "SiH₃, which leaves", "length_ang": 2.358, "bond_order": 0.91, "charge": 0.29}, {"atoms": "Si2–F1", "group": "F", "length_ang": 1.828, "bond_order": 0.39, "charge": -0.64, "hydrogen_bonds_accepted": 1, "angle_from_the_leaving_atom": 87}, {"atoms": "Si2–F3", "group": "F", "length_ang": 1.755, "bond_order": 0.44, "charge": -0.64, "hydrogen_bonds_accepted": 1, "angle_from_the_leaving_atom": 93}, {"atoms": "Si2–Si4", "group": "SiH₃", "length_ang": 2.355, "bond_order": 0.91, "charge": 0.31, "angle_from_the_leaving_atom": 120}, {"atoms": "Si2–O7", "group": "OH", "length_ang": 1.695, "bond_order": 0.69, "charge": -0.86, "hydrogen_bonds_accepted": 1, "angle_from_the_leaving_atom": 122}]}], "net_reaction": {"about": "That bond's reaction with the neutral reagent, between separate molecules in the continuum with no explicit water, each at 1 mol/L but for water, which is pure. Against eight measured equilibria, ωB97M-V's net reactions are 28 kJ/mol (109%) too favourable for the four in which HF replaces a borate's OH, and 6 (47%) off on average for the rest. Against the NBS tables (Wagman et al., J. Phys. Chem. Ref. Data 11, Suppl. 2, 1982), ωB97M-V in SMD hydrates a lone HF 14 kJ/mol (43%) too weakly, and a water 4 kJ/mol (16%) too strongly, which by itself makes the side with HF too high.", "smiles": "F + F[Si](F)([SiH3])[SiH3] >> F[Si](F)(F)[SiH3] + [SiH4]", "free_energy_at_25_C_kJ_per_mol": {"ωB97M-V": -158.3, "PBE0-D3(BJ)": -135.7, "r²SCAN-D4": -154.2, "LC-ωPBE-D3(BJ)": -142.3, "CCSD(T)": -155.2, "ωB97M-V in C-PCM": -159.9}, "energy_without_thermal_terms_by_ωB97M-V_kJ_per_mol": -152.3}, "other_saddles_or_held_points": {"about": "These are the structures' own B3LYP-D4 energies, with no thermal terms, above the reactants' complex. None is on the paths above.", "list": [{"between": ["the reactants' complex", "intermediate 4"], "is_a_saddle": false, "energy_kJ_per_mol": 9.5, "changing_bonds_ang": ["Si–F 3.28"]}, {"between": ["the reactants' complex", "intermediate 5"], "is_a_saddle": true, "energy_kJ_per_mol": 36.4, "changing_bonds_ang": ["Si–O 1.86", "F–H 1.25", "O–H 1.15", "O–H 1.12", "O–H 1.28"]}, {"between": ["intermediate 5", "intermediate 1"], "is_a_saddle": true, "energy_kJ_per_mol": 39.1, "changing_bonds_ang": ["Si–F 2.33", "O–H 1.45", "O–H 1.06"]}, {"between": ["intermediate 1", "an adduct"], "is_a_saddle": true, "energy_kJ_per_mol": 54.3, "changing_bonds_ang": ["O–H 2.68", "O–H 1.49", "O–H 1.04"]}, {"between": ["intermediate 3", "an adduct"], "is_a_saddle": true, "energy_kJ_per_mol": 57.4, "changing_bonds_ang": ["Si–Si 3.15"]}]}, "starts_in_the_search": 7152, "doubts": ["Some of these results are doubtful; see the notes after them."], "series": ["Si–SiH₃, with F or SiH₃ on the centre, in which what changes is the number of SiH₃ groups on the centre", "Si(SiH₃)–SiH₃, with H or F on the centre, in which what changes is the number of F groups on the centre", "Si(SiH₃)–SiH₃, with OH or F on the centre, in which what changes is the number of F groups on the centre", "MF₂ with two M′H₃ groups, one of which leaves, in which what changes is the elements M and M′", "Si(SiH₃)F₂–SiH₃ with each etchant"], "structures_ang": {"the separate cluster": ["F 0.910 0.989 1.767", "Si 0.670 0.075 0.439", "F 2.112 -0.649 0.212", "Si 0.292 1.518 -1.384", "Si -0.909 -1.588 0.980", "H 1.452 2.432 -1.536", "H -0.944 2.298 -1.127", "H 0.124 0.700 -2.611", "H -2.196 -0.929 1.316", "H -0.420 -2.374 2.141", "H -1.090 -2.474 -0.197"], "the reactants' complex": ["F -1.547 1.040 -2.877", "Si -1.424 1.460 -1.291", "F -2.574 2.652 -1.277", "Si 0.600 2.598 -0.985", "Si -2.375 -0.259 -0.014", "F 1.563 -1.076 0.835", "O 0.566 0.464 2.687", "O 0.586 -3.466 0.462", "O -0.433 -2.992 -2.045", "O -1.199 2.225 1.543", "O 3.872 0.114 0.406", "O 0.437 -0.387 -1.466", "H 1.371 2.584 -2.258", "H 1.434 1.985 0.074", "H 0.348 4.021 -0.628", "H -2.812 -1.355 -0.923", "H -3.584 0.243 0.694", "H -1.443 -0.830 0.982", "H 0.951 -0.126 1.982", "H 1.327 0.921 3.074", "H -0.093 -3.618 1.136", "H 0.959 -2.565 0.665", "H -1.401 -2.999 -1.996", "H -0.132 -3.243 -1.135", "H -2.009 2.207 2.073", "H -0.579 1.600 1.995", "H 3.006 -0.342 0.565", "H 3.622 1.004 0.116", "H 0.864 -0.612 -0.602", "H 0.099 -1.250 -1.795"], "saddle 1": ["F -0.750 0.308 2.659", "Si -0.343 0.932 1.141", "F -1.663 0.223 0.421", "Si 1.976 0.926 1.549", "Si -1.129 3.156 1.332", "F 0.449 -1.232 0.572", "O 0.161 1.402 -0.837", "O 1.780 -1.541 -1.674", "O 0.955 -2.828 2.608", "O -0.699 -1.714 -2.944", "O -1.542 -2.636 -0.451", "O -1.526 0.859 -2.782", "H 2.380 -0.091 2.558", "H 2.422 2.248 2.091", "H 2.789 0.697 0.320", "H -0.018 4.142 1.185", "H -1.773 3.449 2.648", "H -2.136 3.502 0.285", "H -0.545 1.229 -1.539", "H 0.960 0.957 -1.167", "H 1.339 -1.396 -0.796", "H 2.404 -0.807 -1.770", "H 0.779 -2.211 1.853", "H 1.562 -2.337 3.181", "H 0.239 -1.607 -2.663", "H -1.114 -2.108 -2.141", "H -0.836 -2.086 -0.021", "H -2.369 -2.198 -0.201", "H -2.460 0.867 -2.520", "H -1.293 -0.104 -2.896"], "intermediate 1": ["F 1.015 0.599 1.333", "Si -0.737 0.483 1.304", "F -2.427 0.367 0.981", "Si -0.921 -0.404 3.530", "Si -0.865 2.797 1.969", "F -0.547 -1.116 0.614", "O -0.619 1.124 -0.543", "O 1.643 1.041 -1.983", "O 0.415 -1.115 -3.315", "O 1.098 -2.427 -1.033", "O 3.003 -0.557 -0.121", "O -2.000 -0.156 -2.439", "H -1.157 -1.882 3.670", "H -2.055 0.220 4.290", "H 0.279 -0.139 4.391", "H -0.572 3.009 3.427", "H -2.201 3.454 1.773", "H 0.102 3.709 1.272", "H -1.219 0.648 -1.186", "H 0.280 1.132 -0.984", "H 2.264 0.537 -1.409", "H 1.302 0.365 -2.609", "H 0.604 -1.571 -4.149", "H 0.686 -1.733 -2.591", "H 1.024 -3.382 -0.886", "H 0.461 -2.006 -0.409", "H 2.364 -0.172 0.516", "H 2.533 -1.354 -0.446", "H -2.544 -0.889 -2.112", "H -1.210 -0.584 -2.851"], "saddle 2": ["F -1.498 -0.329 -3.289", "Si -1.151 0.072 -1.724", "F -1.971 -1.323 -1.123", "Si -2.777 1.498 -0.856", "Si -0.462 0.894 1.596", "F -0.153 1.386 -2.221", "O 0.653 -2.753 0.174", "O 0.336 -0.814 -1.437", "O 2.591 -1.151 1.367", "O -1.822 -2.461 1.384", "O 1.826 2.797 -0.946", "O 2.657 0.168 -1.089", "H -2.260 2.859 -0.559", "H -3.885 1.702 -1.856", "H -3.444 0.957 0.357", "H -0.803 2.146 2.407", "H -1.155 -0.082 2.565", "H 0.934 0.715 2.224", "H -0.155 -2.760 0.741", "H 1.359 -2.333 0.716", "H 1.255 -0.344 -1.363", "H 0.376 -1.639 -0.810", "H 2.038 -0.490 1.835", "H 3.301 -1.384 1.986", "H -1.650 -1.672 1.933", "H -2.061 -2.080 0.515", "H 1.003 2.434 -1.334", "H 1.573 3.091 -0.058", "H 2.525 1.132 -0.925", "H 2.823 -0.237 -0.208"], "intermediate 2": ["F -1.419 -0.531 -3.613", "Si -1.103 -0.068 -2.071", "F -1.972 -1.436 -1.471", "Si -2.614 1.375 -1.005", "Si 0.018 1.318 2.166", "F -0.135 1.232 -2.637", "O 0.579 -2.654 0.186", "O 0.332 -0.800 -1.470", "O 2.595 -1.134 1.335", "O -1.864 -2.070 1.276", "O 1.355 2.656 -0.635", "O 2.570 0.252 -1.083", "H -2.093 2.752 -0.812", "H -3.814 1.474 -1.888", "H -3.083 0.846 0.300", "H -0.335 2.104 3.429", "H -1.142 0.326 2.285", "H 1.043 0.407 2.869", "H -0.235 -2.556 0.740", "H 1.312 -2.249 0.706", "H 1.266 -0.313 -1.392", "H 0.361 -1.627 -0.815", "H 2.112 -0.547 1.955", "H 3.355 -1.470 1.836", "H -1.672 -1.214 1.707", "H -2.114 -1.826 0.363", "H 0.755 2.416 -1.365", "H 0.882 2.328 0.185", "H 2.310 1.185 -0.869", "H 2.750 -0.176 -0.214"], "saddle 3": ["F -0.466 1.284 -2.772", "Si -1.702 0.423 -1.938", "F -2.865 -0.498 -1.091", "Si -2.707 2.473 -1.396", "Si -0.844 1.140 2.636", "F -2.100 -0.351 -3.337", "O -0.744 -1.904 0.809", "O -0.491 -0.372 -1.036", "O 2.785 -2.437 -1.238", "O 1.765 -2.387 1.353", "O 2.224 0.337 1.698", "O 2.060 0.226 -0.992", "H -1.717 3.420 -0.816", "H -3.216 3.105 -2.649", "H -3.856 2.375 -0.457", "H -1.632 -0.183 2.676", "H -1.474 1.723 3.898", "H -1.761 1.828 1.630", "H 0.212 -2.145 1.059", "H -1.089 -1.371 1.558", "H 0.471 -0.083 -1.104", "H -0.651 -1.132 -0.139", "H 2.183 -2.867 -1.865", "H 2.581 -1.476 -1.310", "H 2.148 -2.531 0.455", "H 2.037 -1.468 1.581", "H 2.915 0.788 2.209", "H 1.343 0.684 2.059", "H 2.379 1.012 -1.459", "H 2.212 0.387 -0.023"], "intermediate 3": ["F -0.706 -0.580 -4.039", "Si -0.754 -0.383 -2.402", "F -1.710 -1.800 -2.256", "Si -2.479 0.892 -1.443", "Si -0.492 1.132 2.651", "F 0.215 1.069 -2.597", "O 0.237 -2.532 0.553", "O 0.493 -1.151 -1.581", "O 2.139 -1.268 1.733", "O -1.892 -1.698 1.679", "O 1.384 2.441 -0.532", "O 2.733 0.089 -0.566", "H -2.024 2.163 -0.822", "H -3.450 1.260 -2.517", "H -3.252 0.135 -0.420", "H -0.790 2.059 3.826", "H 0.991 0.924 2.994", "H -0.255 2.241 1.623", "H -0.652 -2.233 0.995", "H 0.992 -2.087 1.095", "H 1.313 -0.641 -1.377", "H 0.281 -2.050 -0.352", "H 1.715 -0.582 2.285", "H 2.474 -0.768 0.946", "H -1.570 -0.795 2.014", "H -2.569 -1.487 1.015", "H 0.841 2.080 -1.263", "H 0.805 2.403 0.254", "H 2.383 1.015 -0.497", "H 3.597 0.154 -1.000"], "saddle 4": ["F -0.477 -1.657 3.528", "Si -0.017 -0.397 2.461", "F -1.436 0.384 2.749", "Si 1.929 0.140 3.655", "Si -2.930 -0.932 -1.590", "F 0.416 0.916 1.356", "O 1.454 -1.287 -1.048", "O -0.048 -1.430 1.132", "O 0.510 1.977 -2.505", "O 2.385 1.169 -0.626", "O -1.279 2.190 -0.395", "O -0.089 -0.842 -2.859", "H 3.111 0.057 2.752", "H 2.193 -0.738 4.827", "H 1.860 1.543 4.151", "H -3.228 -1.996 -0.551", "H -3.299 0.295 -0.763", "H -4.199 -1.027 -2.416", "H 0.699 -1.106 -1.959", "H 1.930 -0.411 -0.919", "H 0.889 -1.380 -0.226", "H -0.288 -2.344 1.350", "H 0.322 1.079 -2.841", "H -0.179 2.114 -1.811", "H 1.809 1.563 -1.327", "H 1.841 1.234 0.183", "H -1.994 1.553 -0.574", "H -0.722 1.743 0.276", "H -0.029 -1.505 -3.568", "H -1.134 -0.904 -2.442"], "the products' complex": ["F -1.069 -3.047 -2.100", "Si -1.165 -1.616 -1.278", "F -2.307 -2.333 -0.191", "Si -2.808 -0.064 -1.924", "Si -0.930 1.608 1.361", "F -0.031 -0.938 -2.431", "O -0.295 -2.147 2.538", "O -0.034 -1.408 -0.076", "O 2.551 2.054 -0.531", "O 0.848 1.621 -2.631", "O 2.180 -1.015 2.962", "O 2.535 -0.607 0.296", "H -3.592 0.443 -0.764", "H -2.283 1.122 -2.655", "H -3.786 -0.730 -2.836", "H -1.901 0.554 1.738", "H 0.404 1.288 1.917", "H -1.389 2.907 1.918", "H -0.970 -1.624 2.996", "H 0.567 -1.729 2.790", "H 1.618 -0.881 0.051", "H -0.272 -1.712 0.834", "H 1.947 1.948 -1.308", "H 3.400 2.330 -0.908", "H 0.517 0.699 -2.551", "H 0.053 2.171 -2.557", "H 2.100 -0.157 3.406", "H -0.853 1.720 -0.113", "H 2.592 0.342 0.037", "H 2.370 -0.796 2.011"], "saddle 5": ["F -0.996 -0.516 -3.304", "Si -0.975 -0.069 -1.704", "F -1.872 -1.420 -1.210", "Si -2.756 1.407 -1.373", "Si -0.725 1.024 1.365", "F 0.127 1.222 -2.017", "O 0.412 -2.869 0.534", "O 0.460 -0.996 -1.190", "O 2.251 -1.304 1.890", "O -2.016 -2.140 1.640", "O 2.167 2.580 -0.812", "O 2.805 -0.038 -0.554", "H -2.320 2.714 -0.809", "H -3.484 1.750 -2.645", "H -3.787 0.839 -0.462", "H -1.723 1.675 2.318", "H 0.196 0.449 2.448", "H 0.093 2.270 1.068", "H -0.443 -2.740 1.010", "H 1.090 -2.444 1.115", "H 1.358 -0.564 -1.024", "H 0.368 -1.791 -0.532", "H 1.596 -0.684 2.261", "H 2.560 -0.848 1.075", "H -2.002 -2.026 2.603", "H -1.855 -1.239 1.279", "H 1.376 2.243 -1.283", "H 1.817 2.854 0.052", "H 2.736 0.951 -0.605", "H 3.542 -0.291 -1.131"], "intermediate 4": ["F -0.572 1.034 -0.833", "Si 1.116 1.725 -1.044", "F 1.662 0.431 -0.145", "Si 0.353 3.593 0.166", "Si 0.838 1.357 -3.352", "F 2.731 2.309 -1.197", "O 0.327 -2.973 1.937", "O -1.160 -1.631 -1.466", "O -2.216 -2.286 0.948", "O 1.366 -2.370 -0.558", "O 0.739 -0.436 3.024", "O -1.519 0.326 1.675", "H -0.757 4.259 -0.574", "H 1.400 4.623 0.416", "H -0.196 3.178 1.488", "H 1.987 1.822 -4.177", "H 0.643 -0.093 -3.632", "H -0.379 2.061 -3.846", "H -0.614 -2.870 1.676", "H 0.532 -2.129 2.403", "H -1.059 -0.668 -1.330", "H -0.261 -1.979 -1.252", "H -1.950 -2.118 0.005", "H -3.086 -2.711 0.918", "H 1.059 -2.640 0.343", "H 1.621 -1.436 -0.448", "H -0.075 -0.081 2.584", "H 0.567 -0.357 3.974", "H -1.888 -0.569 1.502", "H -1.210 0.627 0.797"], "intermediate 5": ["F -1.128 0.262 -2.218", "Si -0.074 1.282 -1.126", "F 0.927 2.222 -0.032", "Si -0.595 3.115 -2.508", "Si 1.692 -0.170 -1.704", "F -1.833 -1.794 2.972", "O -1.129 0.950 0.159", "O -0.576 -2.666 1.149", "O 1.734 0.919 2.281", "O -1.769 -2.181 -1.237", "O -0.967 0.841 2.897", "O 1.884 -1.726 1.646", "H -0.011 4.413 -2.065", "H -2.072 3.307 -2.596", "H -0.116 2.879 -3.901", "H 2.055 0.064 -3.133", "H 2.941 0.014 -0.913", "H 1.309 -1.606 -1.601", "H -1.892 0.410 -0.094", "H -0.954 -2.429 0.261", "H 0.345 -2.291 1.213", "H -1.291 -2.178 2.150", "H 0.826 0.879 2.668", "H 1.592 1.421 1.453", "H -1.537 -1.328 -1.667", "H -1.507 -2.864 -1.873", "H -1.277 -0.074 3.051", "H -1.063 0.953 1.921", "H 2.599 -1.872 1.009", "H 1.891 -0.752 1.837"]}, "notes_on_the_results": {"doubts": ["The structures' own method gives a barrier 33 kJ/mol higher, so ωB97M-V's own saddle may lie elsewhere."]}, "run_times": ["search by a learned potential (OrbMol-v2) plus a model of solvation (30 atoms): 524 s on 32 vCPUs (AMD EPYC).", "convergence of saddles, with the descents to their ends, by B3LYP-D4 in C-PCM water, in PySCF, 10 runs (30 atoms): 656 to 1,495 s each on 16 vCPUs (AMD EPYC, Intel Xeon).", "relaxation of the lowest candidates by B3LYP-D4 in C-PCM water, in PySCF, 8 runs (30 atoms): 336 to 647 s each on 16 vCPUs (AMD EPYC, Intel Xeon).", "vibrations by B3LYP-D4 in C-PCM water, in PySCF, 13 runs (30 atoms): 502 to 1,676 s each on 32 vCPUs (AMD EPYC, Intel Xeon).", "def2-TZVPD single points in PySCF, in four functionals in SMD water, and in ωB97M-V also in C-PCM and a vacuum, 15 runs (30 atoms): 657 to 807 s each on 8 vCPUs (AMD EPYC, Intel Xeon).", "search by a learned potential (OrbMol-v2) plus a model of solvation, 3 runs (11 to 19 atoms): 17 to 645 s each on 16 vCPUs (AMD EPYC).", "relaxation of the lowest candidates by B3LYP-D4 in C-PCM water, in PySCF, 5 runs (2 to 19 atoms): 12 to 289 s each on 4 vCPUs (AMD EPYC).", "vibrations by B3LYP-D4 in C-PCM water, in PySCF, 4 runs (2 to 11 atoms): 7 to 132 s each on 4 vCPUs (AMD EPYC, Intel Xeon).", "vibrations by B3LYP-D4 in C-PCM water, in PySCF (19 atoms): 385 s on 16 vCPUs (AMD EPYC).", "search by a learned potential (OrbMol-v2) plus a model of solvation, 3 runs (2 to 8 atoms): 11 to 22 s each on 4 vCPUs (AMD EPYC).", "ωB97M-V/def2-QZVPPD single point in SMD water, in PySCF, 12 runs (30 atoms): 273 to 636 s each on 16 vCPUs (AMD EPYC, Intel Xeon).", "def2-TZVPD single points in PySCF, in four functionals in SMD water, and in ωB97M-V also in C-PCM and a vacuum, 5 runs (2 to 19 atoms): 11 to 246 s each on 4 vCPUs (AMD EPYC).", "ωB97M-V/def2-QZVPPD single point in SMD water, in PySCF, 2 runs (11 to 19 atoms): 87 to 249 s each on 4 vCPUs (AMD EPYC)."]}